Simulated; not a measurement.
{"formula": "MgIn2GeN4", "space_group": "I-42m", "property": "Seebeck coefficient against doping and temperature", "of": {"carriers": "holes"}, "method": {"name": "Boltzmann equation at a constant relaxation time, on HSE06's bands with spin–orbit coupling, as our own script fitted them to its levels and r²SCAN's", "program": "The DFT code and BoltzTraP2 26.3.1", "known_error": "In our only tests with gaps over 1 eV in r²SCAN, on three oxides and TiCoSb, whose gaps reach 2.2 eV, it fell short of all 14 measured coefficients, typically by a third."}, "notes": ["BoltzTraP2 interpolated the bands from 145 k-points that symmetry leaves distinct, and misses further points near the edges by about 1 meV.", "Each mass is that of one parabolic band with as many holes and the same conductivity or Seebeck coefficient.", "The values without an axis are for grains of all orientations side by side.", "While one sign of carrier conducts, the coefficient depends on how the relaxation time changes with energy, and not on its length. The second set of values has scattering in proportion to the density of states, which in doped crystals missed measurements by more, nearly always falling short, and sometimes had the wrong sign.", "Doping only moves the Fermi level in the static crystal's bands, which is crude at 10²¹ per cm³. Phonon drag and polarons are left out, and whether the crystal can be so doped or so heated isn't calculated.", "The remaining notes are on the crystal's structure and ground state.", "The gap in r²SCAN is typically 20 to 30% too narrow, by our tests."], "structure": {"cell": {"a": 4.838, "c": 9.295}, "sites": [["Mg", "2a", 0, 0, 0], ["In", "4d", 0, 0.5, 0.25], ["Ge", "2b", 0, 0, 0.5], ["N", "8i", 0.2295, 0.2295, 0.3891]], "relaxed_in": "r²SCAN", "starting_structure": "a calculated one from the Alexandria database"}, "values": {"net_doping_per_cm3": [1e+18, 1e+19, 1e+20, 1e+21], "seebeck_coefficient_microvolt_per_K": {"300 K": [586, 389, 204, 95], "600 K": [717, 519, 327, 168], "900 K": [793, 595, 399, 218]}, "seebeck_coefficient_with_scattering_by_density_of_states_microvolt_per_K": {"300 K": [499, 305, 135, 32], "600 K": [614, 417, 226, 78], "900 K": [687, 489, 294, 124]}, "seebeck_coefficient_by_axis_microvolt_per_K": {"a": {"300 K": [588, 392, 206, 91], "600 K": [715, 517, 324, 164], "900 K": [790, 591, 395, 214]}, "c": {"300 K": [581, 384, 200, 102], "600 K": [720, 522, 331, 175], "900 K": [800, 602, 406, 224]}}, "conductivity_over_relaxation_time_1e18_per_ohm_m_s": {"300 K": [0.024, 0.24, 2.3, 20], "600 K": [0.021, 0.21, 2.1, 19], "900 K": [0.019, 0.19, 1.9, 18]}, "conductivity_over_relaxation_time_by_axis_1e18_per_ohm_m_s": {"a": {"300 K": [0.023, 0.23, 2.3, 20], "600 K": [0.021, 0.21, 2.0, 19], "900 K": [0.018, 0.18, 1.8, 17]}, "c": {"300 K": [0.025, 0.25, 2.4, 20], "600 K": [0.022, 0.22, 2.1, 20], "900 K": [0.02, 0.2, 2.0, 19]}}, "fermi_level_below_the_valence_band_top_eV": {"300 K": [-0.1, -0.04, 0.03, 0.15], "600 K": [-0.28, -0.16, -0.03, 0.12], "900 K": [-0.49, -0.31, -0.13, 0.08]}, "conductivity_mass_in_electron_masses": {"300 K": [1.2, 1.2, 1.2, 1.4], "600 K": [1.3, 1.3, 1.4, 1.5], "900 K": [1.5, 1.5, 1.5, 1.6]}, "seebeck_mass_in_electron_masses": {"300 K": [2.0, 2.1, 2.1, 3.4], "600 K": [2.8, 2.8, 2.9, 3.6], "900 K": [3.4, 3.4, 3.4, 3.7]}, "highest_power_factor_over_relaxation_time_1e10_W_per_m_K2_s": {"300 K": 18, "600 K": 54, "900 K": 83}, "doping_at_that_power_factor_per_cm3": {"300 K": 1e+21, "600 K": 1e+21, "900 K": 1e+21}, "seebeck_coefficient_at_that_power_factor_microvolt_per_K": {"300 K": 95, "600 K": 168, "900 K": 218}, "with_a_coefficient_of_at_least_100_microvolt_per_K": {"highest_power_factor_over_relaxation_time_1e10_W_per_m_K2_s": {"300 K": 16}, "doping_at_that_power_factor_per_cm3": {"300 K": 8e+20}, "seebeck_coefficient_at_that_power_factor_microvolt_per_K": {"300 K": 100}}, "gap_of_these_bands_eV": 1.94}, "ground_state": {"method": "r²SCAN", "program": "dft", "energy_above_hull_meV_per_atom": 40, "magnetic_order": "none"}, "notes_on_the_results": {"notes": ["The bands are r²SCAN's, corrected by a fit to HSE06's own levels at 43 k-points. Near the edges the fit misses a point that is left out of it by about 4 meV, on average.", "The bands have a gap of 1.94 eV, against a gap of 1.24 eV in r²SCAN with spin–orbit coupling.", "Within 0.3 eV of their top, the valence bands have maxima at Γ (one valley, shared by 2 bands) and at Γ (one valley, 0.29 eV lower).", "The highest power factor is sought among the dopings of 10¹⁷ to 10²¹ per cm³ that give the coefficient the carriers' own sign, and leave the Fermi level within 0.5 eV of the gap. At 300, 600 and 900 K it is still rising at one of those limits. At 300 K its coefficient is under 100 μV/K in size, so the carriers' own conduction of heat would leave a poor thermoelectric."]}, "run_times": {"this_property": ["r²SCAN+SOC single point with band energies, 2 runs (8 atoms, 75 k-points): 17 s (bands at 92 k-points) and 19 s (bands at 48 k-points) on 16 vCPUs (Intel Xeon).", "r²SCAN+SOC single point with band energies, 3 runs (8 atoms, 75 k-points): from 11 s (bands at 3 k-points) to 22 s (bands at 12 k-points) on 4 vCPUs (Intel Xeon), summing to 51 s.", "Gaussian-process model of a hybrid's correction to the bands, 3 runs: 1 to 2 s each on 4 vCPUs (AMD EPYC), summing to 5 s.", "HSE06+SOC single point with band energies, 2 runs (8 atoms, 75 k-points, light settings): 31 s (bands at 13 k-points) and 37 s (bands at 18 k-points) on 16 vCPUs (AMD EPYC).", "BoltzTraP2, band interpolation and Boltzmann transport (8 atoms, 12 bands, 145 irreducible k-points): 26 s on 4 vCPUs (AMD EPYC).", "BoltzTraP2, band interpolation and search for valleys (8 atoms, 12 bands, 145 irreducible k-points): 23 s on 4 vCPUs (AMD EPYC).", "Together these used 35 vCPU-minutes."]}}